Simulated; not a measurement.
{"formula": "AgAsTeO6", "space_group": "P-31c", "property": "point defect", "of": {"defect": "O vacancy"}, "method": {"name": "HSE06 supercell at one k-point, with the atoms held where r²SCAN left them after a search in PBEsol, and corrected for its size", "program": "VASP 6.6.1, with our DFT code for the band gap and the permittivities, and pydefect 0.10.1 for the correction", "known_error": "Seven anion vacancies' levels were 0.5 eV from measured ones on average."}, "notes": ["Charges from +2 to 0 were calculated, in a supercell of 72 atoms whose images lie 10.0 Å apart. There, at one mean-value k-point, away from Γ, VASP relaxed five defect structures with PBEsol, and then, with r²SCAN, the best at each charge that the defect held. A relaxation stops, often at its first step in the second functional, once it is predicted to gain under 4 meV more in the first or 8 meV in the second, and that gain is counted. One that runs out of steps may have up to 50 meV left. The size correction (after Kumagai and Oba) uses a static permittivity of 6.1 to 10.9 by axis.", "The remaining notes are on the crystal's structure and ground state.", "r²SCAN puts Cu's and Ag's filled d levels too high, so such a compound's gap is typically 0.8 to 1.5 eV too narrow, and can close."], "caution": "Some of these results are doubtful; see the notes after them.", "structure": {"cell": {"a": 5.023, "c": 10.606}, "sites": [["Ag", "2b", 0, 0, 0], ["As", "2c", "1/3", "2/3", 0.25], ["Te", "2d", "2/3", "1/3", 0.25], ["O", "12i", 0.0135, 0.3848, 0.1504]], "relaxed_in": "r²SCAN", "starting_structure": "a calculated one from the Alexandria database"}, "values": {"host_band_gap_eV": 2.11, "stable_charges": [0], "further_charges_may_be_stable": true, "transition_levels": []}, "ground_state": {"method": "r²SCAN", "program": "our DFT code", "energy_above_hull_meV_per_atom": 0, "magnetic_order": "none"}, "notes_on_the_results": {"notes": ["VASP then ran HSE06 on one of the defect's structures and on the perfect cell, with the atoms held. Those are the states that were stable in r²SCAN or might become so, and the hybrid hasn't tested any other charge. The valence-band top is the perfect cell's highest level, moved by r²SCAN's step from its k-point to the true top, and the gap of 2.1 eV is HSE06's by our DFT code. These values leave out spin–orbit coupling, which narrows the ground state's gap by 0.05 eV.", "The defect is neutral at every Fermi level, with no level found in the gap. No positive state was found to be stable in the gap. No negative state was found to be stable in the gap.", "Counting from the valence-band top, the study from r²SCAN's energies, in the same gap, has no level in the gap.", "At a charge of 0, its nearest As (at first 1.85 Å away) moves about 0.5 Å outwards, and its nearest Te (at first 1.94 Å away) moves about 0.25 Å inwards.", "At a charge of 0, HSE06 leaves a force of 0.9 eV/Å, net of any in the perfect cell, on an atom, so that state might gain up to some tenths of an eV by relaxing.", "No run was made at a negative charge, since the search stops where PBEsol shows no level of the defect's own for more electrons, so such a state isn't ruled out."]}, "run_times": {"this_property": ["Our DFT code, r²SCAN single point (18 atoms, 48 k-points): 11 s on 4 vCPUs (Intel Xeon).", "Our DFT code, HSE06 single point with band energies (18 atoms, 75 k-points, bands at 3 k-points): 97 s on 16 vCPUs (Intel Xeon).", "Our DFT code, r²SCAN single point with band energies (18 atoms, 108 k-points, bands at 4 k-points): 17 s on 4 vCPUs (Intel Xeon).", "Our DFT code, r²SCAN DFPT Γ-point phonons, permittivity and Born charges with their ground state (18 atoms, 108 k-points, further k-points of its own for the field's response): 1.8 min on 16 vCPUs (Intel Xeon).", "pydefect, finite-size charge corrections, 3 runs: 3 s each on 4 vCPUs (AMD EPYC), summing to 9 s.", "Its runs, timed or not, include those on the perfect crystal, and the semilocal search for the defect's structures."]}}